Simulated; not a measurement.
{"formula": "K7(O2)6Cl", "space_group": "R-3", "property": "relaxed structure and formation energy", "method": {"name": "r²SCAN", "program": "dft", "known_error": "On oxides and halides in our tests, it missed measured formation enthalpies by 0.07 eV per atom and volumes by 1% on average. Its competing phases and elements may have used any of our builds. Put on one zero, their energies agreed within 0.13 meV per atom in nine of ten, but about one magnetic run in fifty ended in another state."}, "notes": ["A learned potential took the relaxation's first steps, and DFT finished it. No distortion of lower symmetry was looked for, except any that an order of spins or orbitals brings, so the crystal may be unstable against one.", "The hull is built from a list of measured and predicted phases of these elements, in the same method. Most of those were relaxed by a learned potential and then loosely by DFT, which in a few left the potential's cell as it was.", "A label such as K1 counts that element's sites, in the structure's order.", "The formation energy is relative to bcc K, Cl₂ molecules and O₂ molecules.", "Our list of phases has no other structure of this formula, so none was compared.", "Where the moments lie on non-metals, the gap in r²SCAN can be far narrower than a hybrid functional's.", "r²SCAN can choose the wrong magnetic order, or give one to a crystal that really has none."], "caution": "Some of these results are doubtful; see the notes after them.", "values": {"formation_energy_eV_per_atom": -1.032, "energy_above_hull_meV_per_atom": 42, "cohesive_energy_eV_per_atom": 3.1, "band_gap_eV": 0.57, "gap_is_direct": false, "least_direct_gap_eV": 0.6, "density_g_per_cm3": 2.41, "volume_Å3_per_atom": 17.24, "magnetic_order": "ferromagnetic", "kind_of_order_is_decided_in_this_method": false, "net_moment_μB_per_formula_unit": 6.0, "dimensions_of_bonding": 3, "is_polar": false, "nearest_neighbours_Å": {"O–O": 1.33, "K–O": 2.76, "K–Cl": 3.15}, "neighbours": {"K1": "6 O at 2.81 Å and 2 Cl at 3.15 Å [distorted KO₆Cl₂ cube; 6 more O at 3.55 Å]", "K2": "7 O at 2.76 to 2.99 Å and 1 Cl at 3.17 Å [2 more O at 3.40 to 3.49 Å]", "Cl": "8 K (2 at 3.15 and 6 at 3.17 Å)", "O1": "1 O at 1.33 Å and 4 K (1 at 2.76, 1 at 2.79 and 2 at 2.81 Å)", "O2": "1 O at 1.33 Å and 4 K at 2.79 to 2.99 Å"}, "shortest_distances_of_other_pairs_Å": {"K–K": 3.62}, "lowest_mixture_of_other_formulas": [{"formula": "KO2", "space_group": "Immm", "share_of_atoms": 0.9, "formation_energy_eV_per_atom": -0.945, "structure_is_by_analogy": true}, {"formula": "KCl", "space_group": "Fm-3m", "share_of_atoms": 0.1, "formation_energy_eV_per_atom": -2.238, "structure_is_from": "the Materials Project"}], "energy_above_that_mixture_meV_per_atom": 42}, "structure": {"cell": {"a": 13.776, "c": 6.293}, "sites": [["K", "3a", 0, 0, 0], ["K", "18f", 0.0428, 0.2365, 0.6607], ["Cl", "3b", 0, 0, 0.5], ["O", "18f", 0.012, 0.8065, 0.9067], ["O", "18f", 0.0661, 0.4736, 0.8771]], "relaxed_in": "r²SCAN", "before_relaxation": {"source": "a calculated one from the Alexandria database", "space_group": "R-3", "cell": {"a": 13.95, "c": 6.464}, "sites": [["K", "3a", 0, 0, 0], ["K", "18f", 0.0453, 0.2378, 0.6659], ["Cl", "3b", 0, 0, 0.5], ["O", "18f", 0.005, 0.8024, 0.9029], ["O", "18f", 0.0648, 0.4798, 0.8829]]}}, "notes_on_the_results": {"notes": ["The magnetic order is undecided, since the lowest states are too close to rank with confidence.", "The gap depends on the order: in r²SCAN and on the same k-points, another state, with opposed spins and no net moment, has a gap that is 0.10 eV wider.", "The band gap is indirect, from the zone-boundary point k = (0.5, 0, 0.5) to a point near k = (1, 0, 0.13). Both edges of the gap belong to the minority spin. The least direct gap within one spin lies at a point near k = (0.87, 0.12, 0.18). Here k is in the reciprocal axes of the conventional cell."]}, "run_times": {"relaxation_and_ground_state": ["The learned potential PET-MAD, first guess at the structure, which DFT may not use (20 atoms): 10 s on 4 vCPUs (AMD EPYC).", "r²SCAN single point, 3 runs (20 atoms): from 12 s (54 k-points, light settings) to 28 s (32 k-points, spin-polarised) on 4 vCPUs (Intel Xeon), summing to 67 s.", "r²SCAN single point, 12 runs (spin-polarised): from 5 s (20 atoms, 54 k-points, light settings) to 68 s (40 atoms, 80 k-points) on 16 vCPUs, summing to 4.4 min.", "r²SCAN relaxation (20 atoms, 80 k-points, spin-polarised, 6 steps): 14 s on 16 vCPUs (AMD EPYC).", "r²SCAN single point (20 atoms, 54 k-points, spin-polarised, light settings): 14 s on 16 vCPUs (Intel Xeon).", "r²SCAN single point with band energies, 2 runs (20 atoms, 160 k-points, spin-polarised): 14 s (bands at 44 k-points) and 43 s (bands at 62 k-points) on 16 vCPUs.", "Together these used 99 vCPU-minutes."]}}